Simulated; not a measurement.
{"formula": "AgAlS2", "space_group": "I-42d", "property": "an insulator's quasiparticle gap, as photoemission measures it", "method": {"name": "G₀W₀, starting from the crystal as relaxed in r²SCAN", "program": "dft", "settings": {"start": "PBE"}, "as_run": ["G₀W₀ from PBE, by the DFT code, on the structure that r²SCAN relaxed in the DFT code, with the screening's full dependence on frequency and without spin–orbit coupling or phonons."], "by_quantity": ["band gap, least direct gap: G₀W₀ from PBE"], "in_general": "One step of many-body perturbation theory corrects a starting functional's band edges for screened exchange and correlation. Excitons, phonons and spin–orbit coupling, which usually lower absorption edges, are left out. Started from r²SCAN it averaged 0.1 eV above 24 simple solids' measured gaps, and started from HSE06 0.3, scattering by 0.2. Those tests extrapolated the basis, where this calculation takes the DFT code's correction for it, and their errors needn't hold where compact d or f levels form a band edge. The DFT code calculates the quasiparticle levels. Our own scripts extrapolate them in k-points, apply the DFT code's correction for the incomplete basis, interpolate the corrections onto the crystal's denser bands, and for heavy atoms may estimate spin–orbit coupling from its effect in r²SCAN.", "caveats": ["One step of GW depends on its start. From PBE it usually leaves gaps too narrow, most with shallow filled d levels, or where it more than doubles PBE's gap."]}, "notes": ["G₀W₀ from PBE, by the DFT code, on the structure that r²SCAN relaxed in the DFT code, with the screening's full dependence on frequency and without spin–orbit coupling or phonons."], "caution": "Some of these results are doubtful; see the notes after them.", "values": {"band_gap_by_G₀W₀_from_PBE_in_eV": 3.4, "least_direct_gap_by_G₀W₀_from_PBE_in_eV": 3.4, "excess_of_the_least_direct_gap_over_the_band_gap_by_G₀W₀_from_PBE_in_eV": 0}, "structure": {"cell": {"a": 5.732, "c": 10.34}, "sites": [["Ag", "4a", 0, 0, 0], ["Al", "4b", 0, 0, 0.5], ["S", "8d", 0.2953, 0.25, 0.125]], "relaxed_in": "r²SCAN", "starting_structure": "a measured one from the Crystallography Open Database"}, "notes_on_the_results": {"notes": ["Band gap by G₀W₀: 3.40 eV, direct, at Γ. Other k-points, in another valley or along a flat band, lie so near an edge in energy that whether the gap is direct is too close to tell. Taken at face value, the valence band is about as high at a point near k = (0.56, 0, 0) as at Γ. In r²SCAN the valence-band top is at a point near k = (0.57, 0, 0), where G₀W₀'s band is too near its own top to tell which is higher. Here k is in the reciprocal axes of the conventional cell.", "In PBE, G₀W₀'s two edge states lie 1.98 eV apart. With bare exact exchange in place of PBE's exchange and correlation they would lie 9.8 eV apart, so screening takes back 6.4 eV. The quasiparticles' weights Z are 0.76 at the top and 0.80 at the bottom.", "Convergence: 32 k-points, with the screening and the empty bands cut off at 100 eV, give an unconverged 3.00 eV between the final edge states. Extrapolating the mesh, from 16 and 32 points, changes that by +0.03 eV. The DFT code's own correction for the incomplete basis, taken from two further runs on that finer mesh, one without it and one with it and with the program's own choice of bands and screening cutoff, changes those states' separation by +0.37 eV. The numerical error is about ±0.25 eV, mostly from the basis. That error's share from the basis isn't measured for this crystal, but is taken as 40% of the correction, and at least 0.25 eV.", "The compact d levels of Ag converge very slowly with the basis in GW, so where they form a band edge, the gap rests on the DFT code's correction for that basis, and may be off by a few tenths of an eV. Spin–orbit coupling changes r²SCAN's gap by under 0.02 eV."], "on_the_method": {"caveats": ["The compact d levels of Ag converge very slowly with the basis in GW, so where they form a band edge, the gap rests on the DFT code's correction for that basis, and may be off by a few tenths of an eV.", "The numerical error is about ±0.25 eV, mostly from the basis. That error's share from the basis isn't measured for this crystal, but is taken as 40% of the correction, and at least 0.25 eV."], "uncertainty_of_the_calculation": {"band gap": "0.25 eV"}}}, "run_times": {"this_calculation": ["G₀W₀@PBE quasiparticle energies with their ground state, 2 runs (8 atoms, 420 bands, 100 eV screening cutoff): 58 s (16 k-points) and 2.6 min (32 k-points) on 4 vCPUs (Intel Xeon).", "G₀W₀@PBE quasiparticle energies without the basis correction, with their ground state (8 atoms, 32 k-points, 420 bands, 100 eV screening cutoff): 35 s on 4 vCPUs (Intel Xeon).", "G₀W₀@PBE quasiparticle energies with the basis correction, with their ground state (8 atoms, 32 k-points, 257 bands, 101 eV screening cutoff): 38 s on 4 vCPUs (Intel Xeon).", "r²SCAN single point with band energies, 2 runs (8 atoms, 75 k-points): 6 s (bands at 1 k-point) and 7 s (bands at 5 k-points) on 4 vCPUs (Intel Xeon).", "r²SCAN+SOC single point with band energies (8 atoms, 75 k-points, with a search for the band edges over many further k-points): 9 s on 16 vCPUs (AMD EPYC).", "Together these used 23 vCPU-minutes."]}}